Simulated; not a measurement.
{"formula": "Cs2AgCu2F7", "space_group": "I4/mmm", "property": "magnetic ground state among collinear orders", "method": {"name": "r²SCAN", "program": "dft", "known_error": "On oxides and halides that come out as metals without a U in our tests, it told rightly whether a magnet has a net moment or is an antiferromagnet in 25 of 44, and gave moments to 32 of 38 that have no magnetic order. Its competing phases and elements may have used any of our builds. Put on one zero, their energies agreed within 0.13 meV per atom in nine of ten, but about one magnetic run in fifty ended in another state."}, "notes": ["The moments are spins alone, and a site's is that within a sphere whose radius is about 0.4 of its atom's shortest bond.", "A label such as F2 counts that element's sites, in the structure's order.", "Without a U, r²SCAN can turn an insulating oxide or halide with moments into a metal.", "r²SCAN can give a metal moments that are too large, or that the real one lacks, and can choose the wrong order."], "caution": "Some of these results are doubtful; see the notes after them.", "values": {"magnetic_order": "antiferromagnetic", "kind_of_order_is_decided_in_this_method": true, "net_moment_μB_per_formula_unit": 0.0, "site_moments_μB": {"Cu": [0.75, -0.75], "F2": [0.06, -0.06], "F3": [0.05, -0.05]}, "list_of_orders": [{"order": "spins opposed in all of the Cu–Cu pairs at 3.77 Å, none at 4.17 Å and none at 7.78 Å", "energy_meV_per_magnetic_atom": -27}, {"order": "the ground state's order (spins opposed in all of the Cu–Cu pairs at 3.77 Å, none at 4.17 Å and all at 7.78 Å)", "energy_meV_per_magnetic_atom": -27}, {"order": "spins opposed in all of the Cu–Cu pairs at 3.77 Å, half at 4.17 Å and half at 7.78 Å", "energy_meV_per_magnetic_atom": -15.3}, {"order": "spins opposed in all of the Cu–Cu pairs at 3.77 Å, all at 4.17 Å and half at 7.78 Å", "energy_meV_per_magnetic_atom": -6.4}, {"order": "parallel spins", "energy_meV_per_magnetic_atom": 0}]}, "structure": {"cell": {"a": 4.197, "c": 21.759}, "sites": [["Cs", "4e", 0, 0, 0.1798], ["Ag", "2a", 0, 0, 0], ["Cu", "4e", 0, 0, 0.4142], ["F", "2b", 0, 0, 0.5], ["F", "4e", 0, 0, 0.3265], ["F", "8g", 0, 0.5, 0.0821]], "relaxed_in": "r²SCAN", "starting_structure": "a calculated one from the Alexandria database"}, "ground_state": {"method": "r²SCAN", "program": "dft", "energy_above_hull_meV_per_atom": 61}, "notes_on_the_results": {"notes": ["By their coarse meshes of k-points, the list's energies can be several meV off.", "Spins are opposed in all of the Cu–Cu pairs at 3.73 Å and in none at 4.20 Å. The spins form alternating (001) layers, 3.7 to 7.1 Å apart. The pairs that F bridges at over 140° are Cu–F–Cu at 3.73 Å (180°), all opposed; and Cu–F–Cu at 4.20 Å (176°), all parallel.", "This is the lowest state found from ten collinear starts. The list's distances and energies, per Cu, are from rougher runs with fewer k-points, on the structure relaxed from parallel spins. With the two compared states relaxed and with the full k-points, this state lies 31 meV per Cu below parallel spins. The list leaves out further states, from 0.0 up.", "The Cu ions lie on a symmetry axis and, by a rough count from the net moment, may have their d level partly filled, and no run started from a Jahn–Teller distortion that alternates from ion to ion. So r²SCAN could have missed a gap that needs such a distortion, or an order of the orbitals or charges."]}}